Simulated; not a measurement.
{"material": "amorphous Hf₀.₇Ge₀.₃O₂ on monolayer MoSe₂", "family": "amorphous insulators on monolayer channels", "design": {"channel": "MoSe2", "host": "Hf", "guest": "Ge", "share": 0.3, "nitrogen": 0}, "what": "one cell of amorphous Hf₀.₇Ge₀.₃O₂", "formula": "Hf24Ge10O68", "method": "Quenched from the melt with the learned potential PET-MAD, which also gave the vibrations, and relaxed with its cell in r²SCAN (our DFT code). The gap with vibrations is from one snapshot, so its difference from the gap at rest is noisy. A gap is at Γ. It passes over one filled level for every 20 anions, and up to as many empty ones that are spread over fewer than ten atoms. The optical permittivity is from r²SCAN in VASP.", "check_against_measurements": {"summary": "This method failed its check, against 20 barriers for holes by photoemission on MoS₂ and WS₂ of one or more layers. A change of insulator was 1.31 eV off (root mean square), where 0.5 was allowed and predicting no change gives 1.28. The values were 1.0 eV off, and the worst, one each of TiO₂ and ZnO, 2.5 eV. Three changes of channel on silica were 0.95 eV off, against 0.57. Six conduction edges by internal photoemission were from 0.4 eV too low to 1.4 eV too high. These figures are from before hydrogen was tethered to the anions in the melt. The channel's gap, which the barrier for electrons subtracts, is unchecked, as are the density, the permittivity and the bonds.", "properties": {}}, "caveats": ["By our own rule, a cell is partly crystallised if its cations' strongest Bragg peak is over half a perfect crystal's. Glassy ones have 0.15 to 0.4 of it, and some lie between.", "The hybrid's gaps of these glasses can miss those of real films by about 2 eV either way. Silica's is 9.9 eV against a measured 8.9 (Afanas'ev and Stesmans, 2000)."], "quench_ps": 13.8, "partly_crystallised": false, "density_g_cm3": 7.512, "optical_permittivity_zz": 3.812, "gap_ev": {"r2scan": 4.322, "hse06": 5.45, "dielectric_dependent_pbe0": 6.328, "dielectric_dependent_pbe0_with_vibrations": 6.138}, "cations": {"Ge": {"anions_around": 4.5, "median_bond_angstrom": 1.795}, "Hf": {"anions_around": 6.375, "median_bond_angstrom": 2.087}}, "largest_force_left_ev_angstrom": 0.048, "structure_from_learned_potential": {"lattice_angstrom": [[11.079, 0.0, 0.0], [0.0, 11.079, 0.0], [0.0, 0.0, 11.079]], "sites_fractional": [["Ge", 0.724, 0.643, 0.0614], ["O", 0.0396, 0.1001, 0.9134], ["Hf", 0.9035, 0.228, 0.822], ["O", 0.6713, 0.9933, 0.232], ["Hf", 0.0746, 0.209, 0.0574], ["O", 0.2576, 0.9401, 0.0071], ["O", 0.6744, 0.3139, 0.2057], ["Hf", 0.1492, 0.9674, 0.8379], ["O", 0.3104, 0.0531, 0.2375], ["O", 0.0722, 0.0673, 0.1763], ["O", 0.6202, 0.105, 0.0532], ["Hf", 0.3103, 0.6494, 0.8064], ["O", 0.7699, 0.8021, 0.4068], ["O", 0.8074, 0.5687, 0.4245], ["O", 0.332, 0.7856, 0.4733], ["Hf", 0.6069, 0.1549, 0.8569], ["Hf", 0.5229, 0.4148, 0.2069], ["Hf", 0.3517, 0.1955, 0.365], ["Ge", 0.5447, 0.5526, 0.6192], ["Ge", 0.3675, 0.6984, 0.3435], ["O", 0.7865, 0.0988, 0.7892], ["O", 0.2373, 0.324, 0.4196], ["O", 0.4771, 0.9084, 0.0862], ["O", 0.4321, 0.1609, 0.9329], ["O", 0.9753, 0.3388, 0.9698], ["O", 0.4578, 0.226, 0.2138], ["O", 0.9624, 0.4955, 0.2308], ["O", 0.0565, 0.4732, 0.448], ["O", 0.1969, 0.7915, 0.7895], ["Ge", 0.9482, 0.8263, 0.0151], ["O", 0.2525, 0.5815, 0.3805], ["Hf", 0.5725, 0.7856, 0.7924], ["Hf", 0.0112, 0.9376, 0.5022], ["Ge", 0.9109, 0.4595, 0.3781], ["O", 0.0921, 0.2866, 0.2272], ["O", 0.674, 0.5474, 0.181], ["O", 0.8395, 0.9339, 0.0341], ["Ge", 0.3551, 0.809, 0.0367], ["Ge", 0.7385, 0.9551, 0.3652], ["O", 0.1037, 0.8722, 0.3648], ["Hf", 0.6471, 0.6732, 0.3278], ["O", 0.2335, 0.2873, 0.9945], ["O", 0.614, 0.1529, 0.6596], ["Hf", 0.9762, 0.5132, 0.0348], ["O", 0.4528, 0.6695, 0.7002], ["O", 0.8181, 0.369, 0.7521], ["O", 0.6215, 0.6543, 0.5231], ["O", 0.6555, 0.7441, 0.9567], ["Hf", 0.8065, 0.7034, 0.5642], ["Hf", 0.4518, 0.9174, 0.4925], ["O", 0.4884, 0.2627, 0.4605], ["O", 0.2446, 0.3193, 0.6585], ["O", 0.2484, 0.1127, 0.7748], ["O", 0.5154, 0.8024, 0.3498], ["O", 0.8544, 0.9827, 0.5746], ["Hf", 0.9679, 0.1702, 0.3108], ["O", 0.8804, 0.1846, 0.139], ["O", 0.0738, 0.8172, 0.1027], ["O", 0.6146, 0.9656, 0.8593], ["Hf", 0.1571, 0.4503, 0.2811], ["Hf", 0.3204, 0.2766, 0.8245], ["O", 0.4073, 0.4889, 0.5694], ["O", 0.3137, 0.466, 0.8498], ["O", 0.8722, 0.6036, 0.7108], ["O", 0.0772, 0.1137, 0.4518], ["O", 0.7313, 0.8077, 0.693], ["O", 0.9909, 0.8424, 0.8607], ["O", 0.6314, 0.9955, 0.4754], ["Hf", 0.3072, 0.4686, 0.0348], ["O", 0.6329, 0.4174, 0.5921], ["Ge", 0.7728, 0.5085, 0.7968], ["Ge", 0.5473, 0.2861, 0.6032], ["O", 0.6343, 0.58, 0.7633], ["Hf", 0.4284, 0.0881, 0.0992], ["O", 0.4869, 0.4431, 0.0416], ["Hf", 0.0394, 0.6945, 0.7467], ["O", 0.3286, 0.4188, 0.2123], ["O", 0.7837, 0.5193, 0.9574], ["O", 0.179, 0.5913, 0.6743], ["Hf", 0.1595, 0.16, 0.61], ["O", 0.0447, 0.589, 0.8913], ["O", 0.9787, 0.7651, 0.5804], ["Hf", 0.1701, 0.9206, 0.2134], ["O", 0.489, 0.2959, 0.7572], ["O", 0.5179, 0.9032, 0.6554], ["O", 0.1076, 0.9818, 0.6544], ["O", 0.3411, 0.0654, 0.4921], ["O", 0.8859, 0.0119, 0.3541], ["O", 0.4154, 0.797, 0.8838], ["O", 0.1429, 0.509, 0.1053], ["Ge", 0.7328, 0.2209, 0.0996], ["O", 0.0165, 0.2212, 0.6874], ["O", 0.8782, 0.3062, 0.386], ["Hf", 0.6661, 0.9153, 0.065], ["O", 0.3096, 0.7776, 0.2041], ["O", 0.7303, 0.2626, 0.9449], ["O", 0.6941, 0.7658, 0.174], ["Hf", 0.2344, 0.4731, 0.5447], ["O", 0.3112, 0.6526, 0.9999], ["O", 0.8851, 0.6824, 0.0602], ["Hf", 0.7047, 0.9904, 0.6582], ["O", 0.4843, 0.581, 0.3075]]}, "structure_after_r2scan": {"lattice_angstrom": [[11.485, 0.108, -0.131], [0.108, 10.738, 0.294], [-0.131, 0.294, 10.942]], "sites_fractional": [["Ge", 0.7301, 0.6368, 0.0697], ["O", 0.0366, 0.0947, 0.9215], ["Hf", 0.8965, 0.2206, 0.8348], ["O", 0.7038, 0.0179, 0.2093], ["Hf", 0.0948, 0.2006, 0.0606], ["O", 0.2602, 0.9453, 0.0036], ["O", 0.6664, 0.2904, 0.217], ["Hf", 0.1419, 0.9669, 0.8405], ["O", 0.2826, 0.0666, 0.2159], ["O", 0.0563, 0.0615, 0.1807], ["O", 0.5961, 0.1053, 0.0441], ["Hf", 0.3153, 0.6513, 0.8121], ["O", 0.7707, 0.8056, 0.3903], ["O", 0.8138, 0.5809, 0.4367], ["O", 0.3537, 0.7763, 0.4716], ["Hf", 0.6067, 0.1596, 0.8474], ["Hf", 0.5262, 0.3923, 0.2362], ["Hf", 0.3332, 0.2016, 0.3437], ["Ge", 0.5465, 0.5584, 0.6173], ["Ge", 0.3787, 0.694, 0.3395], ["O", 0.7861, 0.0999, 0.77], ["O", 0.2249, 0.3205, 0.4363], ["O", 0.4746, 0.9095, 0.0866], ["O", 0.4348, 0.1496, 0.9047], ["O", 0.987, 0.3308, 0.9761], ["O", 0.4551, 0.2079, 0.208], ["O", 0.9724, 0.5054, 0.2394], ["O", 0.0648, 0.4918, 0.457], ["O", 0.1936, 0.7892, 0.804], ["Ge", 0.9393, 0.8313, 0.0059], ["O", 0.259, 0.5834, 0.3699], ["Hf", 0.5692, 0.7799, 0.7919], ["Hf", 0.0125, 0.9369, 0.5013], ["Ge", 0.9212, 0.4788, 0.3921], ["O", 0.0991, 0.2832, 0.2276], ["O", 0.6826, 0.5398, 0.1958], ["O", 0.8259, 0.9359, 0.0139], ["Ge", 0.3581, 0.8099, 0.0376], ["Ge", 0.7478, 0.9655, 0.3562], ["O", 0.1042, 0.8675, 0.3701], ["Hf", 0.6525, 0.671, 0.3311], ["O", 0.2585, 0.2595, 0.0062], ["O", 0.6074, 0.1581, 0.6441], ["Hf", 0.98, 0.5057, 0.0427], ["O", 0.4524, 0.6688, 0.7042], ["O", 0.8083, 0.368, 0.7621], ["O", 0.6251, 0.6709, 0.5281], ["O", 0.6499, 0.736, 0.9597], ["Hf", 0.8117, 0.7319, 0.5712], ["Hf", 0.4694, 0.9133, 0.4782], ["O", 0.4785, 0.2864, 0.4296], ["O", 0.2282, 0.3351, 0.6658], ["O", 0.2329, 0.1186, 0.7724], ["O", 0.5225, 0.8066, 0.3335], ["O", 0.8454, 0.929, 0.5719], ["Hf", 0.9654, 0.1853, 0.309], ["O", 0.8714, 0.1962, 0.1535], ["O", 0.0675, 0.8282, 0.0905], ["O", 0.6154, 0.9685, 0.8556], ["Hf", 0.1559, 0.4515, 0.2902], ["Hf", 0.3222, 0.2766, 0.8173], ["O", 0.4094, 0.4953, 0.5694], ["O", 0.3166, 0.4617, 0.8633], ["O", 0.8718, 0.6116, 0.7204], ["O", 0.0774, 0.1154, 0.452], ["O", 0.7252, 0.8052, 0.7108], ["O", 0.9864, 0.8423, 0.8516], ["O", 0.6403, 0.0023, 0.4607], ["Hf", 0.3138, 0.4571, 0.05], ["O", 0.6269, 0.4226, 0.5738], ["Ge", 0.7746, 0.5141, 0.8039], ["Ge", 0.5354, 0.2948, 0.5803], ["O", 0.6329, 0.5736, 0.7669], ["Hf", 0.4083, 0.092, 0.0808], ["O", 0.4845, 0.4389, 0.068], ["Hf", 0.0448, 0.691, 0.7493], ["O", 0.3236, 0.3916, 0.2321], ["O", 0.7878, 0.5126, 0.9678], ["O", 0.1899, 0.5989, 0.6804], ["Hf", 0.1361, 0.1817, 0.6124], ["O", 0.0432, 0.579, 0.8951], ["O", 0.9898, 0.7526, 0.5761], ["Hf", 0.1632, 0.9158, 0.2126], ["O", 0.477, 0.3016, 0.7339], ["O", 0.5281, 0.908, 0.6481], ["O", 0.0948, 0.9877, 0.6575], ["O", 0.3639, 0.0605, 0.463], ["O", 0.8877, 0.0256, 0.3702], ["O", 0.4162, 0.7996, 0.884], ["O", 0.1481, 0.4998, 0.1061], ["Ge", 0.7225, 0.1875, 0.1173], ["O", 0.0002, 0.2332, 0.6912], ["O", 0.8941, 0.3205, 0.4007], ["Hf", 0.6577, 0.9152, 0.051], ["O", 0.3104, 0.7803, 0.2037], ["O", 0.7376, 0.2341, 0.9532], ["O", 0.698, 0.7678, 0.1718], ["Hf", 0.2393, 0.4883, 0.5472], ["O", 0.3176, 0.6483, 0.009], ["O", 0.8854, 0.6819, 0.0596], ["Hf", 0.7027, 0.9911, 0.6526], ["O", 0.4911, 0.575, 0.3141]]}, "run_times": ["r²SCAN and HSE06 on the channel in our DFT code, 2 runs (3 to 12 atoms): 10 to 58 s each on 16 vCPUs (AMD EPYC).", "melt, quench and vibrations of the glass with PET-MAD, 6 runs (102 atoms): 838 to 933 s each on 4 vCPUs (Intel Xeon).", "r²SCAN relaxation of the glass in our DFT code, 6 runs (102 atoms): 213 to 309 s each on 16 vCPUs (AMD EPYC).", "levels of the glass in our DFT code, once with HSE06 and twice with dielectric-dependent PBE0, 6 runs (102 atoms): 456 to 827 s each on 16 vCPUs (AMD EPYC, Intel Xeon).", "melt and quench of the film with PET-MAD, 16 runs (132 atoms): 987 to 2,175 s each on 4 vCPUs (AMD EPYC, Intel Xeon).", "relaxation of the sheet on the film with PET-MAD and D3, 16 runs (168 atoms): 378 to 940 s each on 4 vCPUs (AMD EPYC, Intel Xeon).", "r²SCAN+rVV10 relaxation of the stack in our DFT code, 16 runs (168 atoms): 111 to 201 s each on 16 vCPUs (AMD EPYC)."]}